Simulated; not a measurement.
{"formula": "CdCN2", "space_group": "R-3m", "property": "Seebeck coefficient against doping and temperature", "of": {"carriers": "electrons"}, "method": {"name": "Boltzmann equation at a constant relaxation time, on HSE06's bands with spin–orbit coupling, as our own script fitted them to its levels and r²SCAN's", "program": "The DFT code and BoltzTraP2 26.3.1"}, "notes": ["BoltzTraP2 interpolated the bands from 580 k-points that symmetry leaves distinct, and misses further points near the edges by about 1 meV.", "Each mass is that of one parabolic band with as many electrons and the same conductivity or Seebeck coefficient.", "The values without an axis are for grains of all orientations side by side.", "While one sign of carrier conducts, the coefficient depends on how the relaxation time changes with energy, and not on its length. The second set of values has scattering in proportion to the density of states, which in doped crystals missed measurements by more, nearly always falling short, and sometimes had the wrong sign.", "Doping only moves the Fermi level in the static crystal's bands, which is crude at 10²¹ per cm³. Phonon drag and polarons are left out, and whether the crystal can be so doped or so heated isn't calculated.", "The remaining notes are on the crystal's structure and ground state.", "The gap in r²SCAN is typically 20 to 30% too narrow, by our tests."], "caution": "Some of these results are doubtful; see the notes after them.", "structure": {"cell": {"a": 3.547, "c": 14.549}, "sites": [["Cd", "3a", 0, 0, 0], ["C", "3b", 0, 0, 0.5], ["N", "6c", 0, 0, 0.4156]], "relaxed_in": "r²SCAN", "starting_structure": "a measured one from the Crystallography Open Database"}, "values": {"net_doping_per_cm3": [1e+18, 1e+19, 1e+20, 1e+21], "seebeck_coefficient_microvolt_per_K": {"300 K": [-550, -354, -172, -52], "600 K": [-649, -451, -259, -99], "900 K": [-706, -508, -312, -137]}, "seebeck_coefficient_with_scattering_by_density_of_states_microvolt_per_K": {"300 K": [-489, -294, -122, -31], "600 K": [-589, -392, -203, -62], "900 K": [-646, -448, -255, -91]}, "seebeck_coefficient_by_axis_microvolt_per_K": {"a": {"300 K": [-551, -354, -173, -52], "600 K": [-649, -452, -259, -97], "900 K": [-704, -506, -311, -134]}, "c": {"300 K": [-549, -353, -171, -53], "600 K": [-649, -451, -259, -101], "900 K": [-708, -510, -314, -142]}}, "conductivity_over_relaxation_time_1e18_per_ohm_m_s": {"300 K": [0.042, 0.42, 4.1, 39], "600 K": [0.041, 0.41, 4.0, 39], "900 K": [0.039, 0.39, 3.9, 38]}, "conductivity_over_relaxation_time_by_axis_1e18_per_ohm_m_s": {"a": {"300 K": [0.035, 0.35, 3.5, 33], "600 K": [0.034, 0.34, 3.4, 32], "900 K": [0.033, 0.33, 3.3, 31]}, "c": {"300 K": [0.055, 0.55, 5.4, 51], "600 K": [0.053, 0.53, 5.3, 51], "900 K": [0.052, 0.52, 5.2, 50]}}, "fermi_level_above_the_conduction_band_bottom_eV": {"300 K": [-0.1, -0.04, 0.04, 0.21], "600 K": [-0.25, -0.13, 0.0, 0.2], "900 K": [-0.44, -0.25, -0.07, 0.18]}, "conductivity_mass_in_electron_masses": {"300 K": [0.68, 0.68, 0.68, 0.72], "600 K": [0.69, 0.69, 0.7, 0.73], "900 K": [0.71, 0.72, 0.72, 0.75]}, "seebeck_mass_in_electron_masses": {"300 K": [1.6, 1.6, 1.6, 1.8], "600 K": [1.7, 1.7, 1.7, 1.8], "900 K": [1.7, 1.7, 1.7, 1.8]}, "highest_power_factor_over_relaxation_time_1e10_W_per_m_K2_s": {"300 K": 13, "600 K": 39, "900 K": 71}, "doping_at_that_power_factor_per_cm3": {"300 K": 2e+20, "600 K": 6e+20, "900 K": 1e+21}, "seebeck_coefficient_at_that_power_factor_microvolt_per_K": {"300 K": -116, "600 K": -130, "900 K": -137}, "gap_of_these_bands_eV": 3.63}, "ground_state": {"method": "r²SCAN", "program": "dft", "energy_above_hull_meV_per_atom": 0, "magnetic_order": "none"}, "notes_on_the_results": {"notes": ["The bands are r²SCAN's, corrected by a fit to HSE06's own levels at 64 k-points. Near the edges the fit misses a point that is left out of it by about 1 meV, on average.", "The bands have a gap of 3.63 eV, against a gap of 2.77 eV in r²SCAN with spin–orbit coupling.", "Within 0.3 eV of their bottom, the conduction bands have minima at the zone-boundary point k = (0.5, 0, 0.5) (3 valleys) and at Γ (one valley, 0.06 eV higher). Here k is in the reciprocal axes of the conventional cell. Valleys with a barrier of under 15 meV between them count as one.", "The highest power factor is sought among the dopings of 10¹⁷ to 10²¹ per cm³ that give the coefficient the carriers' own sign, and leave the Fermi level within 0.5 eV of the gap. At 900 K it is still rising at one of those limits."], "on_the_method": {"known_error": "In our only tests with gaps over 1 eV in r²SCAN, on three oxides and TiCoSb, whose gaps reach 2.2 eV, it fell short of all 14 measured coefficients, typically by a third."}}, "run_times": {"this_property": ["r²SCAN+SOC single point with band energies, 4 runs (4 atoms, 196 k-points): from 7 s (bands at 16 k-points) to 10 s (bands at 98 k-points) on 4 vCPUs (AMD EPYC), summing to 33 s.", "r²SCAN+SOC single point with band energies, 2 runs (4 atoms, 196 k-points): 5 s (bands at 171 k-points) and 6 s (bands at 239 k-points) on 16 vCPUs (AMD EPYC).", "Gaussian-process model of a hybrid's correction to the bands, 3 runs: 1 to 2 s each on 4 vCPUs (AMD EPYC), summing to 4 s.", "HSE06+SOC single point with band energies, 2 runs (4 atoms, 108 k-points, light settings): 19 s (bands at 20 k-points) and 26 s (bands at 28 k-points) on 16 vCPUs (AMD EPYC).", "BoltzTraP2, band interpolation and Boltzmann transport (4 atoms, 3 bands, 580 irreducible k-points): 12 s on 4 vCPUs (AMD EPYC).", "BoltzTraP2, band interpolation and search for valleys (4 atoms, 3 bands, 580 irreducible k-points): 10 s on 4 vCPUs (AMD EPYC).", "Together these used 19 vCPU-minutes."]}}